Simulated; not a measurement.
{"formula": "Y2MgHfO6", "space_group": "R3", "property": "relaxed structure and formation energy", "method": {"name": "r²SCAN", "program": "dft", "known_error": "On oxides and halides in our tests, it missed measured formation enthalpies by 0.07 eV per atom and volumes by 1% on average. Its competing phases and elements may have used any of our builds. Put on one zero, their energies agreed within 0.13 meV per atom in nine of ten, but about one magnetic run in fifty ended in another state."}, "notes": ["A learned potential took the relaxation's first steps, and DFT finished it. No distortion of lower symmetry was looked for, except any that an order of spins or orbitals brings, so the crystal may be unstable against one.", "The values with spin–orbit coupling rest on a further run, with no atom moved. All the others leave it out.", "The hull is built from a list of measured and predicted phases of these elements, in the same method. Most of those were relaxed by a learned potential and then loosely by DFT, which in a few left the potential's cell as it was.", "In our tests the cohesive energies of 22 transition metals missed by 0.4 eV per atom on average, and a compound carries its elements' errors in proportion.", "A label such as Y1 counts that element's sites, in the structure's order.", "Our list of phases has no other structure of this formula, so none was compared.", "The gap in r²SCAN is typically 20 to 30% too narrow, by our tests."], "values": {"formation_energy_eV_per_atom": -3.628, "energy_above_hull_meV_per_atom": 66, "cohesive_energy_eV_per_atom": 6.96, "band_gap_eV": 5.39, "gap_is_direct": true, "least_direct_gap_eV": 5.39, "density_g_per_cm3": 6.24, "volume_Å3_per_atom": 12.69, "magnetic_order": "none", "formation_energy_with_spin_orbit_eV_per_atom": -3.628, "band_gap_with_spin_orbit_eV": 5.39, "least_direct_gap_with_spin_orbit_eV": 5.39, "dimensions_of_bonding": 3, "is_polar": true, "nearest_neighbours_Å": {"Hf–O": 2.04, "Mg–O": 2.08, "Y–O": 2.22}, "neighbours": {"Y1": "6 O (3 at 2.25 and 3 at 2.35 Å) [YO₆ octahedron, angles 73 to 111°]", "Y2": "6 O (3 at 2.22 and 3 at 2.37 Å) [YO₆ octahedron, angles 74 to 112°]", "Mg": "6 O (3 at 2.08 and 3 at 2.19 Å) [MgO₆ octahedron, angles 81 to 101°]", "Hf": "6 O (3 at 2.04 and 3 at 2.14 Å) [HfO₆ octahedron, angles 81 to 100°]", "O1": "1 Hf at 2.04 Å, 1 Mg at 2.19 Å and 2 Y at 2.25 and 2.37 Å", "O2": "1 Mg at 2.08 Å, 1 Hf at 2.14 Å and 2 Y at 2.22 and 2.35 Å"}, "shortest_distances_of_other_pairs_Å": {"Y–Hf": 3.12, "Y–Mg": 3.16, "Y–Y": 3.98, "Mg–Hf": 3.98}, "lowest_mixture_of_other_formulas": [{"formula": "Y4Hf3O12", "space_group": "P-1", "share_of_atoms": 0.633, "formation_energy_eV_per_atom": -3.875, "structure_is_from": "our own calculations"}, {"formula": "MgO", "space_group": "Fm-3m", "share_of_atoms": 0.2, "formation_energy_eV_per_atom": -2.973, "structure_is_from": "the Materials Project"}, {"formula": "Y2O3", "space_group": "Ia-3", "share_of_atoms": 0.167, "formation_energy_eV_per_atom": -3.871, "structure_is_from": "the Materials Project"}], "energy_above_that_mixture_meV_per_atom": 66}, "structure": {"cell": {"a": 5.545, "c": 14.296}, "sites": [["Y", "3a", 0, 0, 0], ["Y", "3a", 0, 0, 0.4987], ["Mg", "3a", 0, 0, 0.7194], ["Hf", "3a", 0, 0, 0.2182], ["O", "9b", 0.0606, 0.3505, 0.2851], ["O", "9b", 0.0621, 0.7025, 0.7861]], "relaxed_in": "r²SCAN", "before_relaxation": {"source": "a calculated one from the Alexandria database", "space_group": "R3", "cell": {"a": 5.587, "c": 14.46}, "sites": [["Y", "3a", 0, 0, 0], ["Y", "3a", 0, 0, 0.499], ["Mg", "3a", 0, 0, 0.7194], ["Hf", "3a", 0, 0, 0.2173], ["O", "9b", 0.0592, 0.3486, 0.2842], ["O", "9b", 0.0622, 0.7017, 0.7858]]}}, "notes_on_the_results": {"notes": ["Through its 6 O, Y1 shares a face with 1 Hf, edges with 3 Mg, and corners with 6 Y (Y–O–Y 120 to 121°) and 3 Hf. Through its 6 O, Y2 shares a face with 1 Mg, edges with 3 Hf, and corners with 6 Y (Y–O–Y 120 to 121°) and 3 Mg. Through its 6 O, Mg shares a face with 1 Y, edges with 3 Y, and corners with 3 Y and 6 Hf. Through its 6 O, Hf shares a face with 1 Y, edges with 3 Y, and corners with 3 Y and 6 Mg.", "The formation energy is relative to hcp Y (ferromagnetic in r²SCAN, unlike the real metal; the moments lower that metal by about 40 meV per Y atom), hcp Mg, hcp Hf and O₂ molecules.", "No moments survive from a start with parallel spins.", "The band gap is direct, at Γ."]}, "run_times": {"relaxation_and_ground_state": ["The learned potential PET-MAD, first guess at the structure, which DFT may not use (10 atoms): 15 s on 4 vCPUs (AMD EPYC).", "r²SCAN single point, 3 runs (10 atoms): from 5 s (4×4×4 k-mesh) to 18 s (7×7×7 k-mesh) on 4 vCPUs (AMD EPYC), summing to 33 s.", "r²SCAN relaxation (10 atoms, 4×4×4 k-mesh, 5 steps): 11 s on 4 vCPUs (AMD EPYC).", "r²SCAN single point with band energies, 2 runs (10 atoms, 4×4×4 k-mesh): 9 s (bands at 22 k-points) and 12 s (bands at 88 k-points) on 4 vCPUs (AMD EPYC).", "r²SCAN+SOC single point with band energies (10 atoms, 4×4×4 k-mesh, bands at 10 k-points): 19 s on 4 vCPUs (AMD EPYC).", "Together these used 6.6 vCPU-minutes."]}}